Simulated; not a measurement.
{"formula": "La3Ir2Zn3", "space_group": "Cmcm", "property": "Mössbauer parameters", "of": {"nucleus": "193Ir"}, "method": {"name": "r²SCAN", "program": "dft", "known_error": "These runs use's own PAW data, which differ from the ground state's."}, "notes": ["Spin–orbit coupling is left out, which can move the gradients at and beside Ir. In our tests it moved some heavy elements' by next to nothing, and Bi's in Bi₂Se₃ by over half."], "structure": {"cell": {"a": 4.126, "b": 10.692, "c": 16.467}, "sites": [["La", "4c", 0, 0.1621, 0.25], ["La", "8f", 0, 0.4371, 0.1028], ["Ir", "8f", 0, 0.2695, 0.6167], ["Zn", "4c", 0, 0.8662, 0.25], ["Zn", "8f", 0, 0.161, 0.0327]], "relaxed_in": "r²SCAN", "starting_structure": "a calculated one from the Alexandria database"}, "values": {"sites": {"Ir": {"isomer_shift_mm_per_s": 1.6, "quadrupole_splitting_mm_per_s": -3.56, "Vzz_1e21_V_per_m2": -21.4, "asymmetry": 0.71, "Vzz_axis": "towards a neighbouring Zn"}}}, "ground_state": {"method": "r²SCAN", "program": "dft", "energy_above_hull_meV_per_atom": 25, "magnetic_order": "none"}, "notes_on_the_results": {"notes": ["The parameters are for atoms at rest. Velocities are for the γ ray of 73 keV. The splitting has the sign of eQVzz, for the ground level's tabulated quadrupole moment Q of +751 mb (Stone, IAEA, INDC(NDS)-0833, 2021).", "By Löwdin's projections in the DFT code, Ir's d orbitals hold 8.32 electrons, and dxy + dx²−y² − (dxz + dyz)/2 − dz² is +0.01, with z along the axis of Vzz. These counts move charge from anions to cations, so they compare only between sites with like neighbours, and to about 0.03 electron. A positive imbalance makes Vzz more positive, but uneven p orbitals, which aren't counted, often outweigh it.", "The isomer shift is against Ir metal, from the density at the nucleus by a straight line that is fitted to the measured shifts of 7 sites. So few sites make the known error itself unsure, and five of them are complex ions, which we calculated in salts of our own choice."]}, "run_times": {"this_property": ["r²SCAN single point with electric field gradients (16 atoms, 576 k-points): 5.7 min on 4 vCPUs (Intel Xeon).", "r²SCAN single point with electric field gradients on a coarser k-mesh as a check (16 atoms, 288 k-points): 2.5 min on 4 vCPUs (Intel Xeon).", "r²SCAN single point (16 atoms, 288 k-points): 22 s on 16 vCPUs (AMD EPYC).", "Together these used 38 vCPU-minutes."]}}